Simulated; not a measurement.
{"formula": "CuCd2F8", "space_group": "C2/m", "property": "effective masses", "method": {"name": "r²SCAN without spin–orbit coupling or phonons, as the bare bands' conductivity masses, averaged over each edge's carriers at 300 K", "program": "The DFT code and BoltzTraP2 26.3.1"}, "notes": ["A carrier's mass is the harmonic mean over directions.", "The distance to the next band is the least at one k-point, among the states within 0.1 eV of the edge.", "The moments are held in their order, which a real crystal may have lost at 300 K. Another order, even of nearly the same energy, can halve or double a heavy mass.", "Values are capped at 50 mₑ. A heavier mass is only rough, and the interpolation's noise can make it far too light.", "The remaining notes are on the crystal's structure and ground state.", "r²SCAN can choose the wrong magnetic order, or give one to a crystal that really has none."], "caution": "Some of these results are doubtful; see the notes after them.", "values": {"electron_mass_mₑ": 11, "electron_masses_by_direction_mₑ": {"along b": 7.3, "at 5° from a": 9.7, "at 5° from the normal to the ab plane": 31}, "electron_density_of_states_mass_mₑ": 15, "effective_density_of_conduction_states_at_300_K_per_cm3": 1.5e+21, "distance_to_the_next_conduction_band_of_its_spin_eV": 0.61, "hole_mass_mₑ": 3.6, "hole_masses_by_direction_mₑ": {"along c": 1.4, "normal to the bc plane": 8.9, "along b": "over 50"}, "hole_density_of_states_mass_mₑ": 14, "effective_density_of_valence_states_at_300_K_per_cm3": 1.3e+21, "distance_to_the_next_valence_band_of_its_spin_eV": 0.0}, "structure": {"cell": {"a": 9.227, "b": 7.071, "c": 4.416, "beta": 109.48}, "sites": [["Cu", "2a", 0, 0, 0], ["Cd", "4i", 0.338, 0, 0.6453], ["F", "4i", 0.1175, 0, 0.7595], ["F", "4i", 0.4078, 0, 0.1945], ["F", "8j", 0.1327, 0.1804, 0.2611]], "relaxed_in": "r²SCAN", "starting_structure": "a calculated one from the Alexandria database"}, "ground_state": {"method": "r²SCAN", "program": "dft", "energy_above_hull_meV_per_atom": 37, "magnetic_order": "antiferromagnetic"}, "notes_on_the_results": {"notes": ["Holes: 1.40 mₑ along c, 8.94 normal to the bc plane and 56 along b, with a harmonic mean of 3.56. Their density-of-states mass, with all bands and valleys, is 13.6 mₑ. At the edge's own wavevector, the next band of its spin lies 0.26 eV lower. Among the states within 0.1 eV of the edge, that vertical distance falls to zero.", "HSE06 puts a band edge in another valley, so the masses may differ from these.", "The gap of these bands, 0.30 eV, is well under HSE06's, 0.94, but HSE06 can overstate the gaps of such compounds, so either may be the nearer.", "The real crystal may be a metal, without these band edges.", "The magnetic cell is twice as large as the crystal's primitive cell. That folds the bands, so the next band can be the same one, brought from another wavevector.", "The remaining notes are on the crystal's structure and ground state.", "Without a U, the gap in r²SCAN of a compound with moments on an open d shell can be several times too narrow."], "on_the_method": {"known_error": "We have no test on magnets or on bands as narrow as its electrons' and holes', whose masses depend strongly on the functional, and whose real carriers often hop as small polarons."}}, "run_times": {"this_property": ["r²SCAN single point with band energies, 7 runs (22 atoms, 144 k-points, spin-polarised): from 23 s (bands at 2 k-points) to 1.9 min (bands at 320 k-points) on 16 vCPUs (Intel Xeon), summing to 8.1 min.", "BoltzTraP2, band interpolation and Boltzmann transport (22 atoms, 10 bands, 743 irreducible k-points): 34 s on 4 vCPUs (AMD EPYC).", "Together these used 2.2 vCPU-hours."]}}